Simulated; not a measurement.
{"formula": "Fe2B", "space_group": "I4/mcm", "property": "lattice thermal conductivity", "of": {"temperature_K": 300}, "method": {"name": "harmonic phonons by finite displacements in r²SCAN", "program": "Our DFT code for the forces and phonopy 4.13 for the interpolation, with our own scripts for the force constants and sums", "known_error": "In our tests of r²SCAN, 11 of 136 crystals with a measured structure had an imaginary mode, and in 7 crystals whose lowest mode was at 20i to 73i cm⁻¹, VASP's lay within 9 cm⁻¹ of it."}, "notes": ["The electrons are smeared by 0.15 eV, which weakens any anomaly that comes from the Fermi surface.", "The k-points can move a metal's low modes far: in our tests a denser mesh raised one by half in one metal, and made a large imaginary one real in another.", "The remaining notes are on the crystal's structure and ground state.", "r²SCAN can give a metal moments that are too large, or that the real one lacks, and can choose the wrong order."], "caution": "The crystal's structure or ground state is in some doubt; see the notes after the results.", "values": {"conductivity_W_per_m_K": null}, "structure": {"cell": {"a": 5.095, "c": 4.231}, "sites": [["Fe", "8h", 0.1676, 0.6676, 0], ["B", "4a", 0, 0, 0.25]], "relaxed_in": "r²SCAN", "starting_structure": "a measured one from the Crystallography Open Database"}, "ground_state": {"method": "r²SCAN", "program": "our DFT code", "energy_above_hull_meV_per_atom": 0, "magnetic_order": "ferromagnetic"}, "notes_on_the_results": {"notes": ["No conductivity was calculated, since the Boltzmann equation needs every phonon to be real.", "There are imaginary modes at 1 of the 4 wavevectors that were calculated. The lowest calculated mode is 124i cm⁻¹ at Γ. It has 62% of its kinetic energy on Fe and 38% on B. B moves furthest. So in r²SCAN the crystal would distort at 0 K, but that functional can invent such a mode in a magnetic metal. In our test it gave a stable ferromagnet (hcp Co) a mode of about 250i cm⁻¹ in two codes, where PBEsol has a real one at 266 cm⁻¹. Only one calculated wavevector has an imaginary mode, and a large one, as in that test. So it may well be invented, and no number here counts as a value.", "The remaining notes are on the crystal's structure and ground state.", "Learned potentials relaxed some other structures of this formula and put them higher, and DFT didn't calculate them, so one may still be lower."]}, "run_times": {"this_property": ["Our DFT code, r²SCAN single point (6 atoms, 1,536 k-points, spin-polarised): 57 s on 4 vCPUs (Intel Xeon).", "Our DFT code, r²SCAN single point, 14 runs (spin-polarised): from 52 s (6 atoms, 1,536 k-points) to 5.0 min (12 atoms, 768 k-points) on 16 vCPUs, summing to 40 min.", "phonopy, phonon spectrum and thermal properties from given force constants (6 atoms): 2 s on 4 vCPUs (AMD EPYC).", "phonopy, phonon density of states from given force constants (6 atoms): 1 s on 4 vCPUs (AMD EPYC).", "Together these used 11 vCPU-hours."]}}